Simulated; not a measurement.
{"formula": "Hf2NiPt", "space_group": "Amm2", "property": "plasma frequency and Fermi velocity", "method": {"name": "r²SCAN", "program": "The DFT code and BoltzTraP2 26.3.1", "known_error": "In our tests on 28 metals, its plasma frequencies missed the measured ones by 13% in the median and were mostly too high, most of all in the magnets Fe and FeSn, at 1.7 and 2.6 times the measured."}, "notes": ["BoltzTraP2 interpolated the bands from 1224 irreducible k-points. The sums over the Fermi surface are at 300 K, without spin–orbit coupling. The plasma frequency is Drude's, unscreened. All electrons are taken to have one mean free path λ, which isn't calculated. Correlations that make electrons heavier are left out."], "structure": {"cell": {"a": 4.154, "b": 3.333, "c": 10.085}, "sites": [["Hf", "2a", 0, 0, 0], ["Hf", "2b", 0.5, 0, 0.2848], ["Ni", "2a", 0, 0, 0.7363], ["Pt", "2b", 0.5, 0, 0.5602]], "relaxed_in": "r²SCAN", "starting_structure": "a calculated one from the Open Quantum Materials Database"}, "values": {"plasma_frequency_eV": 3.94, "rms_fermi_velocity_1e5_m_per_s": 4.61, "resistivity_times_mean_free_path_1e-16_ohm_m2": 15.3, "lowest_plasma_frequency_eV": 3.56, "highest_plasma_frequency_eV": 4.56, "resistivity_times_mean_free_path_along_best_axis_1e-16_ohm_m2": 11.9, "resistivity_times_mean_free_path_along_worst_axis_1e-16_ohm_m2": 18.9}, "ground_state": {"method": "r²SCAN", "program": "dft", "energy_above_hull_meV_per_atom": 20, "magnetic_order": "none"}, "notes_on_the_results": {"notes": ["The plasma frequency is 4.56 eV along b, 3.60 along a and 3.56 along c, with a root mean square of 3.94. On their own k-mesh, these sums have 0.49 states per eV and atom at the Fermi level.", "The resistivity times λ is 11.9 × 10⁻¹⁶ Ω m² along b, 17.0 along c and 18.9 along a, with a harmonic mean of 15.3.", "The remaining notes are on the crystal's structure and ground state.", "Another structure of this formula, one from Alexandria in space group P2_1/m, lies 14 meV per atom below the crystal."]}, "run_times": {"this_property": ["r²SCAN single point with band energies, 4 runs (4 atoms, 648 k-points): from 18 s (bands at 192 k-points) to 29 s (bands at 478 k-points) on 4 vCPUs (AMD EPYC), summing to 98 s.", "r²SCAN single point with band energies (4 atoms, 648 k-points, bands at 1,224 k-points): 24 s on 16 vCPUs (Intel Xeon).", "BoltzTraP2, band interpolation and Boltzmann transport, 3 runs (4 atoms, 4 bands): from 6 s (192 irreducible k-points) to 10 s (1,224 irreducible k-points) on 4 vCPUs (AMD EPYC), summing to 22 s.", "Together these used 14 vCPU-minutes."]}}